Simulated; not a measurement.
{"formula": "Cs3Ba2NpO6", "space_group": "C2/m", "property": "refractive index and optical absorption", "method": {"name": "r²SCAN by independent particles, moved to HSE06's gap, without excitons, local fields, phonons or spin–orbit coupling", "program": "dft", "known_error": "We have no test on magnets, and in our tests on 54 other crystals with direct gaps over 1.2 eV, it missed the refractive index measured below the gap by 3% on average."}, "notes": ["Spin–orbit coupling, which is left out, splits a partly filled f shell, and may change the gap and this spectrum markedly.", "The onsets share the error of HSE06's gap. We have no test on such magnets, and in our tests on four magnetic dioxides of actinides HSE06 missed the measured gap by 0.3 eV on average.", "Coordinates of k are in the reciprocal axes of the conventional cell.", "The remaining notes are on the crystal's structure and ground state.", "A partly filled 5f shell has several states in r²SCAN, and a calculation can end in one that is up to 0.1 eV per atom above the lowest, with another gap and another ranking of the magnetic orders.", "The ground state's moments on neptunium are the spins alone, without the orbital moments that spin–orbit coupling brings. The real moments on neptunium, and their order, may be quite different, or they may vanish.", "r²SCAN puts the filled 5f levels of neptunium too high and the empty ones too low, so the real gap may be much wider than r²SCAN's, as it was by 1.5 to 2 eV in our tests of three dioxides.", "r²SCAN can choose the wrong magnetic order, or give one to a crystal that really has none."], "caution": "Some of these results are doubtful; see the notes after them.", "values": {"refractive_index_at_long_wavelengths": 1.88, "electronic_permittivity": 3.54, "refractive_index_at_589_nm": 1.92, "refractive_index_at_589_nm_by_polarisation": {"nearly perpendicular to the ab plane": 1.9, "at 9° from a": 1.93, "along b": 1.94}, "birefringence_at_long_wavelengths": 0.039, "birefringence_at_589_nm": 0.041, "abbe_number": null, "onset_of_direct_absorption_at_1_per_μm_eV": 2.75, "onset_above_band_gap_eV": 0.04, "onset_of_direct_absorption_at_10_per_μm_eV": 5.14, "direct_absorption_at_589_nm_per_μm": 0, "efficiency_of_an_ideal_solar_cell_0.5_μm_thick_by_direct_absorption_percent": 5.7}, "structure": {"cell": {"a": 6.684, "b": 11.501, "c": 7.139, "beta": 107.63}, "sites": [["Cs", "2a", 0, 0, 0], ["Cs", "4g", 0, 0.3344, 0], ["Ba", "4h", 0, 0.165, 0.5], ["Np", "2d", 0, 0.5, 0.5], ["O", "4i", 0.2793, 0, 0.6816], ["O", "8j", 0.1946, 0.3654, 0.6727]], "relaxed_in": "r²SCAN", "starting_structure": "a calculated one from the Alexandria database"}, "ground_state": {"method": "r²SCAN", "program": "dft", "energy_above_hull_meV_per_atom": 0, "magnetic_order": "ferromagnetic", "kind_of_order_is_decided_in_this_method": false}, "notes_on_the_results": {"notes": ["Every transition is moved up by 1.66 eV, which makes the least direct gap 2.73 eV, as in HSE06. That is also its band gap, to within 0.02 eV.", "The transition across r²SCAN's least direct gap, at a point near k = (0.58, 0, −0.53), is weak: its Kane energy 2|p|²/m is 0.05 eV, as a mean over polarisations. No transition at that point up to 3.0 eV higher has a mean Kane energy of 1 eV.", "Some polarisation reaches 1 per μm at 2.73 eV, and each has done so by 4.57 eV. But they don't all reach it at once until 4.92 eV.", "Up to 10 eV, the mean ε₂, smoothed by 0.1 eV, has peaks of 3.3 at 7.1 eV and 3.2 at 8.5 eV.", "The mean index rises by 0.0408 from 656 to 486 nm, for an Abbe number of 22.6, which doesn't count, since the crystal absorbs at or near those wavelengths.", "Sunlight (AM1.5G) offers 3.8 mA/cm² above the band gap of 2.72 eV, of which a film 500 nm thick on a mirror, with no reflection at its front, absorbs 2.6. With only the radiative loss of a perfect absorber with that gap, a film's efficiency would be 5.7%. That is as uncertain as the absorption near the edge.", "The shift exceeds the gap that it corrects, so the strength of the absorption near the edge is uncertain. Where that absorption is strong, the index is uncertain too, even at long wavelengths. In a magnet one shift for all transitions is crude, and those within an ion's own shell, which colour many such crystals, are missing. With Np, spin–orbit coupling could lower the edge by anything from almost nothing to about 1.2 eV, and no value from this spectrum is corrected for that. If p, d or f levels of Np form a band edge, spin–orbit coupling mixes them, which can brighten a weak or forbidden transition, though not one that parity forbids, and can shrink the spread between polarisations. r²SCAN misplaces the f levels of Np, so the transitions from or to them are unreliable.", "The remaining notes are on the crystal's structure and ground state.", "The magnetic order is undecided, since the states that were compared may fill their orbitals differently."]}, "run_times": {"this_property": ["HSE06 single point with band energies (12 atoms, 30 k-points, bands at 7 k-points, spin-polarised): 5.3 min on 16 vCPUs (Intel Xeon).", "PBEsol+U single point, 2 runs (12 atoms, 12 k-points, spin-polarised): 16 s each on 4 vCPUs (Intel Xeon).", "PBEsol+U search for the lowest filling of the orbitals (12 atoms, 12 k-points, spin-polarised, light settings): 98 s on 4 vCPUs (Intel Xeon).", "HSE06 single point with band energies, with its SCF unconverged, 2 runs (12 atoms, 30 k-points, bands at 7 k-points, spin-polarised): 2.0 to 4.1 min each on 16 vCPUs (Intel Xeon).", "r²SCAN single point with independent-particle optics, 2 runs (12 atoms, 160 k-points, spin-polarised): 40 s (1 k-point for the optics, 40 empty bands) and 8.3 min (72 empty bands, k·p interpolation between the k-points) on 16 vCPUs (AMD EPYC).", "Together these used 5.6 vCPU-hours."]}}